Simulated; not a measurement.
{"formula": "CsCuAl2Br8", "space_group": "P-3", "property": "spin–orbit splittings at the band edges", "method": {"name": "r²SCAN with spin–orbit coupling", "program": "dft", "known_error": "In our tests on 11 semiconductors with no atom heavier than tellurium, r²SCAN's split-off energies were typically 5% under the measured ones (in Carrier and Wei, arXiv:cond-mat/0403409), while its gaps are usually too narrow, and its spin splittings have had only one test against measurement (Sakano et al., arXiv:1205.3005)."}, "notes": ["The bands, and so the gap, were made self-consistent with spin–orbit coupling, with no atom moved.", "The crystal has an inversion, which with time reversal keeps every level twofold, so no band's spins are split.", "The remaining notes are on the crystal's structure and ground state.", "r²SCAN binds monovalent Cu in halides too weakly against divalent Cu and the metal, by 0.3 to 0.5 eV for each Cu atom in our tests against measurement. So it makes the real CuCl, CuBr and CuI unstable, and halides with less Cu too stable.", "r²SCAN+rVV10 puts Cu's and Ag's filled d levels too high, so such a compound's gap is typically 1 to 2 eV too narrow, and can close."], "structure": {"cell": {"a": 6.62, "c": 9.439}, "sites": [["Cs", "1a", 0, 0, 0], ["Cu", "1b", 0, 0, 0.5], ["Al", "2d", "1/3", "2/3", 0.2596], ["Br", "2d", "1/3", "2/3", 0.0148], ["Br", "6g", 0.0033, 0.3286, 0.334]], "relaxed_in": "r²SCAN+rVV10", "starting_structure": "a calculated one from the Alexandria database"}, "values": {"r²SCAN_gap_without_the_coupling_eV": 2.59, "r²SCAN_gap_with_the_coupling_eV": 2.57, "valence_top_at": "M", "conduction_bottom_at": "Γ", "valence_spin_splitting_meV": 0, "valence_spin_splitting_coefficient_α_eV_Å": 0, "conduction_spin_splitting_meV": 0, "conduction_spin_splitting_coefficient_α_eV_Å": 0}, "ground_state": {"method": "r²SCAN+rVV10", "program": "dft", "energy_above_hull_meV_per_atom": 24, "magnetic_order": "none"}, "notes_on_the_results": {"notes": ["Without the coupling, neither edge is a threefold level that lies clear of the other bands, so no split-off energy is given."]}, "run_times": {"this_property": ["r²SCAN single point, 2 runs (12 atoms): 6 s (24 k-points) and 13 s (150 k-points) on 4 vCPUs (Intel Xeon).", "r²SCAN single point with band energies, 2 runs (12 atoms, 24 k-points): 10 s (bands at 10 k-points) and 14 s (bands at 39 k-points) on 4 vCPUs (Intel Xeon).", "r²SCAN+SOC single point with band energies (12 atoms, 24 k-points, with a search for the band edges over many further k-points): 10 s on 16 vCPUs (Intel Xeon).", "Together these used 5.5 vCPU-minutes."]}}